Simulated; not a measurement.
{"material": "amorphous Sc₀.₆Ti₀.₄O₁.₇ on GaN", "family": "amorphous insulators on GaN and silicon carbide", "design": {"channel": "GaN", "host": "Sc", "guest": "Ti", "share": 0.4, "nitrogen": 0}, "what": "one periodic stack of amorphous Sc₀.₆Ti₀.₄O₁.₇ and GaN(0001), with two interfaces", "formula": "Ga120Sc24Ti16H18N120O77", "method": "Quenched from the melt with the learned potential PET-MAD, and partly relaxed in r²SCAN with the channel's inner planes held. The barriers use this stack's line-up, HSE06 edges for the channel, and dielectric-dependent PBE0 edges for the vibrating glass. The channel is two mirrored halves, whose backs are capped with hydrogen and face each other across a gap.", "check_against_measurements": {"summary": "Barriers for holes were compared with 18 photoemission values from three groups, mostly of simple oxides on GaN. A change of insulator within one group's values was 0.63 eV off, against 1.03 eV for predicting no change, but among the metal oxides alone it was hardly better than predicting no change. Barriers for electrons failed the same check (1.6 eV off, no better than no change), and oxynitrides, the interface's own dipole and the other properties are unchecked.", "properties": {"barrier for holes": {"bar": "missed, with an error in a change of 0.63 eV, where 0.5 was allowed and predicting no change gives 1.03", "least_change_taken_as_resolved": "0.65 eV"}}, "failed": {"barrier for electrons": "an error in a change of 1.63 eV, against a bar of 0.50 and 1.60 for predicting no change"}}, "known_limit": "Against 12 measured cases on GaN and SiC, ten of this method's conduction edges were within about 0.8 eV, as often high as low. MgO's was about 3 eV too low, and that of an oxide of Al and Ti 1.5 eV too high. So a change in the barrier for electrons between insulators was no better than predicting none.", "caveats": ["By our own rule, a cell is partly crystallised if its cations' strongest Bragg peak is over half a perfect crystal's. Glassy ones have 0.15 to 0.4 of it, and some lie between.", "The hybrid's gaps of these glasses can miss those of real films by about 2 eV either way. Silica's is 9.9 eV against a measured 8.9 (Afanas'ev and Stesmans, 2000), and MgO's barriers on GaN are 2.3 eV for holes and 0.1 for electrons, against a measured 1.2 and 2.8 (Supardan and colleagues, 2019)."], "quench_ps": 13.8, "partly_crystallised": false, "strongest_bragg_peak_of_the_cations": 0.281, "barriers_ev": {"electrons": 1.008, "holes": 1.071}, "r2scan_gap_at_one_k_point_ev": 2.156, "largest_force_left_ev_angstrom": 0.066, "structure_from_learned_potential": {"lattice_angstrom": [[9.567, 5.524, 0.0], [-9.567, 5.524, 0.0], [0.0, 0.0, 44.001]], "sites_fractional": [["Ga", 0.0005, 0.4999, 0.6367], ["Ga", 0.1686, 0.8376, 0.6387], ["Ga", 0.9998, 0.0026, 0.6349], ["Ga", 0.1657, 0.3348, 0.6389], ["Ga", 0.3364, 0.6692, 0.6375], ["Ga", 0.3311, 0.1701, 0.6375], ["Ga", 0.5056, 0.5029, 0.6402], ["Ga", 0.6682, 0.8382, 0.6369], ["Ga", 0.5002, 0.0004, 0.6376], ["Ga", 0.6687, 0.3341, 0.6349], ["Ga", 0.8393, 0.673, 0.6369], ["Ga", 0.8361, 0.1695, 0.6363], ["N", 0.169, 0.6702, 0.6241], ["N", 0.3347, 0.0038, 0.6237], ["N", 0.166, 0.1703, 0.6223], ["N", 0.3372, 0.5003, 0.6249], ["N", 0.5011, 0.8359, 0.6222], ["N", 0.5005, 0.336, 0.6234], ["N", 0.669, 0.67, 0.624], ["N", 0.833, 0.002, 0.6216], ["N", 0.6669, 0.1666, 0.6225], ["N", 0.8357, 0.5042, 0.6224], ["N", 0.0034, 0.8362, 0.6223], ["N", 0.0024, 0.3347, 0.622], ["Ga", 0.1672, 0.6675, 0.5791], ["Ga", 0.3335, 0.0005, 0.5791], ["Ga", 0.1666, 0.1677, 0.5784], ["Ga", 0.334, 0.4996, 0.5796], ["Ga", 0.5003, 0.8339, 0.5784], ["Ga", 0.4995, 0.334, 0.5788], ["Ga", 0.6666, 0.6668, 0.5791], ["Ga", 0.833, 0.0002, 0.578], ["Ga", 0.6666, 0.1659, 0.5783], ["Ga", 0.8341, 0.5009, 0.5782], ["Ga", 0.0007, 0.8335, 0.5783], ["Ga", 0.0006, 0.3331, 0.5783], ["N", 0.0, 0.5, 0.5641], ["N", 0.1667, 0.8333, 0.5641], ["N", 0.0, 0.0, 0.5641], ["N", 0.1667, 0.3333, 0.5641], ["N", 0.3333, 0.6667, 0.5641], ["N", 0.3333, 0.1667, 0.5641], ["N", 0.5, 0.5, 0.5641], ["N", 0.6667, 0.8333, 0.5641], ["N", 0.5, 0.0, 0.5641], ["N", 0.6667, 0.3333, 0.5641], ["N", 0.8333, 0.6667, 0.5641], ["N", 0.8333, 0.1667, 0.5641], ["Ga", 0.0, 0.5, 0.5196], ["Ga", 0.1667, 0.8333, 0.5196], ["Ga", 0.0, 0.0, 0.5196], ["Ga", 0.1667, 0.3333, 0.5196], ["Ga", 0.3333, 0.6667, 0.5196], ["Ga", 0.3333, 0.1667, 0.5196], ["Ga", 0.5, 0.5, 0.5196], ["Ga", 0.6667, 0.8333, 0.5196], ["Ga", 0.5, 0.0, 0.5196], ["Ga", 0.6667, 0.3333, 0.5196], ["Ga", 0.8333, 0.6667, 0.5196], ["Ga", 0.8333, 0.1667, 0.5196], ["N", 0.1667, 0.6667, 0.5051], ["N", 0.3333, 1.0, 0.5051], ["N", 0.1667, 0.1667, 0.5051], ["N", 0.3333, 0.5, 0.5051], ["N", 0.5, 0.8333, 0.5051], ["N", 0.5, 0.3333, 0.5051], ["N", 0.6667, 0.6667, 0.5051], ["N", 0.8333, 1.0, 0.5051], ["N", 0.6667, 0.1667, 0.5051], ["N", 0.8333, 0.5, 0.5051], ["N", 0.0, 0.8333, 0.5051], ["N", 1.0, 0.3333, 0.5051], ["Ga", 0.1667, 0.6667, 0.4606], ["Ga", 0.3333, 1.0, 0.4606], ["Ga", 0.1667, 0.1667, 0.4606], ["Ga", 0.3333, 0.5, 0.4606], ["Ga", 0.5, 0.8333, 0.4606], ["Ga", 0.5, 0.3333, 0.4606], ["Ga", 0.6667, 0.6667, 0.4606], ["Ga", 0.8333, 1.0, 0.4606], ["Ga", 0.6667, 0.1667, 0.4606], ["Ga", 0.8333, 0.5, 0.4606], ["Ga", 0.0, 0.8333, 0.4606], ["Ga", 1.0, 0.3333, 0.4606], ["N", 0.0, 0.5, 0.446], ["N", 0.1667, 0.8333, 0.446], ["N", 0.0, 0.0, 0.446], ["N", 0.1667, 0.3333, 0.446], ["N", 0.3333, 0.6667, 0.446], ["N", 0.3333, 0.1667, 0.446], ["N", 0.5, 0.5, 0.446], ["N", 0.6667, 0.8333, 0.446], ["N", 0.5, 0.0, 0.446], ["N", 0.6667, 0.3333, 0.446], ["N", 0.8333, 0.6667, 0.446], ["N", 0.8333, 0.1667, 0.446], ["Ga", 0.0, 0.5, 0.4016], ["Ga", 0.1667, 0.8333, 0.4016], ["Ga", 0.0, 0.0, 0.4016], ["Ga", 0.1667, 0.3333, 0.4016], ["Ga", 0.3333, 0.6667, 0.4016], ["Ga", 0.3333, 0.1667, 0.4016], ["Ga", 0.5, 0.5, 0.4016], ["Ga", 0.6667, 0.8333, 0.4016], ["Ga", 0.5, 0.0, 0.4016], ["Ga", 0.6667, 0.3333, 0.4016], ["Ga", 0.8333, 0.6667, 0.4016], ["Ga", 0.8333, 0.1667, 0.4016], ["N", 0.1667, 0.6667, 0.387], ["N", 0.3333, 1.0, 0.387], ["N", 0.1667, 0.1667, 0.387], ["N", 0.3333, 0.5, 0.387], ["N", 0.5, 0.8333, 0.387], ["N", 0.5, 0.3333, 0.387], ["N", 0.6667, 0.6667, 0.387], ["N", 0.8333, 1.0, 0.387], ["N", 0.6667, 0.1667, 0.387], ["N", 0.8333, 0.5, 0.387], ["N", 0.0, 0.8333, 0.387], ["N", 1.0, 0.3333, 0.387], ["H", 0.3333, 1.0, 0.3638], ["H", 0.1667, 0.1667, 0.3638], ["H", 0.3333, 0.5, 0.3638], ["H", 0.5, 0.8333, 0.3638], ["H", 0.6667, 0.6667, 0.3638], ["H", 0.6667, 0.1667, 0.3638], ["H", 0.8333, 0.5, 0.3638], ["H", 0.0, 0.8333, 0.3638], ["H", 1.0, 0.3333, 0.3638], ["Ga", 0.0051, 0.4999, 0.0001], ["Ga", 0.1741, 0.8309, 0.9988], ["Ga", 0.0049, 0.0015, 0.0001], ["Ga", 0.1691, 0.3338, 0.001], ["Ga", 0.3375, 0.6639, 0.9989], ["Ga", 0.3362, 0.1658, 0.9991], ["Ga", 0.5022, 0.4981, 0.0002], ["Ga", 0.6698, 0.8338, 0.001], ["Ga", 0.5053, 0.0031, 0.9984], ["Ga", 0.6706, 0.3345, 0.9991], ["Ga", 0.8402, 0.6692, 0.0035], ["Ga", 0.8402, 0.1709, 0.9993], ["N", 0.1709, 0.6639, 0.0146], ["N", 0.3381, 0.0002, 0.0138], ["N", 0.1713, 0.1677, 0.0142], ["N", 0.3357, 0.4989, 0.015], ["N", 0.5016, 0.8342, 0.0135], ["N", 0.5029, 0.3314, 0.0142], ["N", 0.6687, 0.6662, 0.0149], ["N", 0.838, 0.0027, 0.0146], ["N", 0.6722, 0.169, 0.014], ["N", 0.8373, 0.4987, 0.0148], ["N", 0.0104, 0.8373, 0.0149], ["N", 0.0031, 0.334, 0.0151], ["Ga", 0.1672, 0.6662, 0.0587], ["Ga", 0.3341, 1.0, 0.0583], ["Ga", 0.1676, 0.1669, 0.0588], ["Ga", 0.3336, 0.5002, 0.059], ["Ga", 0.4997, 0.8335, 0.0584], ["Ga", 0.5004, 0.3329, 0.0586], ["Ga", 0.6662, 0.6663, 0.0593], ["Ga", 0.8343, 0.001, 0.0589], ["Ga", 0.6674, 0.167, 0.0585], ["Ga", 0.8337, 0.4988, 0.0591], ["Ga", 0.0026, 0.8347, 0.0591], ["Ga", 0.0001, 0.3333, 0.0592], ["N", 0.0, 0.5, 0.0736], ["N", 0.1667, 0.8333, 0.0736], ["N", 0.0, 0.0, 0.0736], ["N", 0.1667, 0.3333, 0.0736], ["N", 0.3333, 0.6667, 0.0736], ["N", 0.3333, 0.1667, 0.0736], ["N", 0.5, 0.5, 0.0736], ["N", 0.6667, 0.8333, 0.0736], ["N", 0.5, 0.0, 0.0736], ["N", 0.6667, 0.3333, 0.0736], ["N", 0.8333, 0.6667, 0.0736], ["N", 0.8333, 0.1667, 0.0736], ["Ga", 0.0, 0.5, 0.118], ["Ga", 0.1667, 0.8333, 0.118], ["Ga", 0.0, 0.0, 0.118], ["Ga", 0.1667, 0.3333, 0.118], ["Ga", 0.3333, 0.6667, 0.118], ["Ga", 0.3333, 0.1667, 0.118], ["Ga", 0.5, 0.5, 0.118], ["Ga", 0.6667, 0.8333, 0.118], ["Ga", 0.5, 0.0, 0.118], ["Ga", 0.6667, 0.3333, 0.118], ["Ga", 0.8333, 0.6667, 0.118], ["Ga", 0.8333, 0.1667, 0.118], ["N", 0.1667, 0.6667, 0.1326], ["N", 0.3333, 1.0, 0.1326], ["N", 0.1667, 0.1667, 0.1326], ["N", 0.3333, 0.5, 0.1326], ["N", 0.5, 0.8333, 0.1326], ["N", 0.5, 0.3333, 0.1326], ["N", 0.6667, 0.6667, 0.1326], ["N", 0.8333, 1.0, 0.1326], ["N", 0.6667, 0.1667, 0.1326], ["N", 0.8333, 0.5, 0.1326], ["N", 0.0, 0.8333, 0.1326], ["N", 1.0, 0.3333, 0.1326], ["Ga", 0.1667, 0.6667, 0.1771], ["Ga", 0.3333, 1.0, 0.1771], ["Ga", 0.1667, 0.1667, 0.1771], ["Ga", 0.3333, 0.5, 0.1771], ["Ga", 0.5, 0.8333, 0.1771], ["Ga", 0.5, 0.3333, 0.1771], ["Ga", 0.6667, 0.6667, 0.1771], ["Ga", 0.8333, 1.0, 0.1771], ["Ga", 0.6667, 0.1667, 0.1771], ["Ga", 0.8333, 0.5, 0.1771], ["Ga", 0.0, 0.8333, 0.1771], ["Ga", 1.0, 0.3333, 0.1771], ["N", 0.0, 0.5, 0.1916], ["N", 0.1667, 0.8333, 0.1916], ["N", 0.0, 0.0, 0.1916], ["N", 0.1667, 0.3333, 0.1916], ["N", 0.3333, 0.6667, 0.1916], ["N", 0.3333, 0.1667, 0.1916], ["N", 0.5, 0.5, 0.1916], ["N", 0.6667, 0.8333, 0.1916], ["N", 0.5, 0.0, 0.1916], ["N", 0.6667, 0.3333, 0.1916], ["N", 0.8333, 0.6667, 0.1916], ["N", 0.8333, 0.1667, 0.1916], ["Ga", 0.0, 0.5, 0.2361], ["Ga", 0.1667, 0.8333, 0.2361], ["Ga", 0.0, 0.0, 0.2361], ["Ga", 0.1667, 0.3333, 0.2361], ["Ga", 0.3333, 0.6667, 0.2361], ["Ga", 0.3333, 0.1667, 0.2361], ["Ga", 0.5, 0.5, 0.2361], ["Ga", 0.6667, 0.8333, 0.2361], ["Ga", 0.5, 0.0, 0.2361], ["Ga", 0.6667, 0.3333, 0.2361], ["Ga", 0.8333, 0.6667, 0.2361], ["Ga", 0.8333, 0.1667, 0.2361], ["N", 0.1667, 0.6667, 0.2506], ["N", 0.3333, 1.0, 0.2506], ["N", 0.1667, 0.1667, 0.2506], ["N", 0.3333, 0.5, 0.2506], ["N", 0.5, 0.8333, 0.2506], ["N", 0.5, 0.3333, 0.2506], ["N", 0.6667, 0.6667, 0.2506], ["N", 0.8333, 1.0, 0.2506], ["N", 0.6667, 0.1667, 0.2506], ["N", 0.8333, 0.5, 0.2506], ["N", 0.0, 0.8333, 0.2506], ["N", 1.0, 0.3333, 0.2506], ["H", 0.3333, 1.0, 0.2738], ["H", 0.1667, 0.1667, 0.2738], ["H", 0.3333, 0.5, 0.2738], ["H", 0.5, 0.8333, 0.2738], ["H", 0.6667, 0.6667, 0.2738], ["H", 0.6667, 0.1667, 0.2738], ["H", 0.8333, 0.5, 0.2738], ["H", 0.0, 0.8333, 0.2738], ["H", 1.0, 0.3333, 0.2738], ["Ti", 0.9609, 0.8609, 0.7681], ["O", 0.3103, 0.8181, 0.8456], ["O", 0.2786, 0.3139, 0.9114], ["O", 0.6718, 0.8635, 0.6791], ["Sc", 0.8747, 0.1005, 0.7631], ["Sc", 0.4913, 0.8429, 0.7706], ["O", 0.7246, 0.6857, 0.8467], ["O", 0.3318, 0.1502, 0.9565], ["Ti", 0.9801, 0.5613, 0.8736], ["O", 0.1524, 0.3258, 0.6813], ["O", 0.086, 0.6849, 0.9048], ["O", 0.322, 0.4911, 0.8391], ["O", 0.498, 0.9961, 0.68], ["O", 0.3727, 0.6887, 0.6784], ["Sc", 0.503, 0.1803, 0.9339], ["O", 0.5399, 0.1426, 0.8478], ["O", 0.3043, 0.1802, 0.6783], ["O", 0.5178, 0.3854, 0.8432], ["O", 0.6162, 0.2668, 0.7846], ["Sc", 0.8372, 0.5191, 0.9377], ["O", 0.8557, 0.2602, 0.7855], ["O", 0.2533, 0.0168, 0.8372], ["O", 0.9957, 0.1775, 0.724], ["O", 0.2933, 0.0223, 0.7687], ["O", 0.6655, 0.1015, 0.898], ["O", 0.4862, 0.7196, 0.8048], ["O", 0.0146, 0.7557, 0.737], ["Sc", 0.8663, 0.6499, 0.8188], ["O", 0.6816, 0.3398, 0.6771], ["Sc", 0.2867, 0.6445, 0.8228], ["Ti", 0.3633, 0.4926, 0.9317], ["O", 0.3388, 0.6401, 0.9566], ["O", 0.2891, 0.2345, 0.7978], ["O", 0.6893, 0.851, 0.9592], ["Ti", 0.9921, 0.3578, 0.8204], ["O", 0.3387, 0.324, 0.7321], ["O", 0.8786, 0.4179, 0.9022], ["Sc", 0.1952, 0.8728, 0.8798], ["O", 0.3619, 0.069, 0.8955], ["O", 0.6708, 0.3481, 0.9564], ["O", 0.2595, 0.2319, 0.8565], ["O", 0.3618, 0.8261, 0.9048], ["O", 0.8209, 0.2333, 0.8444], ["Ti", 0.4945, 0.8144, 0.7032], ["Sc", 0.8363, 0.8251, 0.9391], ["Sc", 0.5039, 0.5246, 0.7393], ["O", 0.2704, 0.7554, 0.7845], ["O", 0.9986, 0.4694, 0.6771], ["Sc", 0.4261, 0.232, 0.7644], ["O", 0.6739, 0.4787, 0.7355], ["O", 0.7999, 0.7532, 0.7882], ["O", 0.1465, 0.325, 0.9586], ["O", 0.8571, 0.6786, 0.9623], ["O", 0.9721, 0.9841, 0.6764], ["O", 0.4789, 0.5741, 0.8998], ["Sc", 0.1906, 0.3653, 0.8752], ["O", 0.0033, 0.0368, 0.7818], ["Ti", 0.774, 0.3695, 0.7644], ["Ti", 0.8337, 0.0027, 0.7013], ["Sc", 0.0924, 0.6268, 0.763], ["O", 0.8304, 0.1608, 0.6783], ["Ti", 0.0239, 0.3462, 0.934], ["O", 0.4951, 0.4647, 0.7815], ["O", 0.9982, 0.2327, 0.8991], ["O", 0.4739, 0.9862, 0.797], ["O", 0.647, 0.9505, 0.8471], ["O", 0.4999, 0.168, 0.7266], ["O", 0.0615, 0.2524, 0.8314], ["O", 0.8544, 0.672, 0.68], ["O", 0.1596, 0.8598, 0.6804], ["Sc", 0.6876, 0.8214, 0.8192], ["Sc", 0.6597, 0.1642, 0.7041], ["O", 0.5149, 0.711, 0.735], ["Ti", 0.3957, 0.3996, 0.8175], ["Sc", 0.6631, 0.1179, 0.8119], ["Sc", 0.6141, 0.5316, 0.8801], ["O", 0.5406, 0.0374, 0.9566], ["O", 0.0048, 0.7383, 0.8551], ["Sc", 0.4934, 0.952, 0.8709], ["O", 0.7039, 0.9715, 0.7877], ["O", 0.1846, 0.4957, 0.9123], ["Sc", 0.6969, 0.018, 0.9365], ["O", 0.0836, 0.4992, 0.853], ["O", 0.8011, 0.9272, 0.9028], ["Ti", 0.2371, 0.7024, 0.9314], ["O", 0.2108, 0.8076, 0.9588], ["O", 0.1515, 0.0255, 0.7216], ["O", 0.06, 0.8128, 0.796], ["O", 0.8169, 0.481, 0.849], ["Ti", 0.2845, 0.9241, 0.8025], ["O", 0.477, 0.483, 0.9591], ["O", 0.8553, 0.1862, 0.9561], ["Ti", 0.7049, 0.5003, 0.6955], ["Sc", 0.8414, 0.0789, 0.8703], ["Ti", 0.1983, 0.2062, 0.7066], ["Sc", 0.1181, 0.0964, 0.8237], ["Ti", 0.4064, 0.1948, 0.8632], ["O", 0.8908, 0.5323, 0.7826], ["Sc", 0.1671, 0.1165, 0.929], ["O", 0.1157, 0.4971, 0.7955], ["O", 0.7058, 0.0204, 0.7276], ["O", 0.0049, 0.9966, 0.9578], ["Ti", 0.0109, 0.8527, 0.7034], ["O", 0.5553, 0.512, 0.6825], ["O", 0.8256, 0.323, 0.7279], ["Sc", 0.7147, 0.2897, 0.8737], ["O", 0.7923, 0.6492, 0.9054], ["O", 0.3944, 0.8628, 0.73], ["O", 0.1082, 0.5004, 0.7328], ["O", 0.9983, 0.4885, 0.957], ["Sc", 0.3309, 0.9948, 0.7143], ["O", 0.9141, 0.9723, 0.844], ["O", 0.5652, 0.3214, 0.8949], ["Sc", 0.8922, 0.8285, 0.8755], ["O", 0.0743, 0.9485, 0.8994], ["O", 0.8737, 0.8912, 0.7292], ["Ti", 0.0132, 0.3668, 0.7064]]}, "structure_after_r2scan": {"lattice_angstrom": [[9.567, 5.524, 0.0], [-9.567, 5.524, 0.0], [0.0, 0.0, 44.001]], "sites_fractional": [["Ga", 0.9985, 0.4968, 0.6374], ["Ga", 0.1653, 0.8341, 0.6386], ["Ga", 0.9985, 0.0009, 0.6357], ["Ga", 0.1629, 0.3316, 0.6391], ["Ga", 0.3346, 0.6676, 0.6379], ["Ga", 0.3294, 0.1669, 0.6375], ["Ga", 0.5029, 0.501, 0.6404], ["Ga", 0.6656, 0.8359, 0.6372], ["Ga", 0.4979, 0.9986, 0.6371], ["Ga", 0.6665, 0.3316, 0.635], ["Ga", 0.8369, 0.6702, 0.6369], ["Ga", 0.8339, 0.1676, 0.6369], ["N", 0.1665, 0.6672, 0.6243], ["N", 0.3317, 0.0006, 0.6234], ["N", 0.1648, 0.1682, 0.6226], ["N", 0.3346, 0.4982, 0.6253], ["N", 0.4993, 0.8339, 0.6223], ["N", 0.4985, 0.3342, 0.6237], ["N", 0.6667, 0.6676, 0.6242], ["N", 0.8316, 0.0002, 0.6221], ["N", 0.6654, 0.165, 0.6225], ["N", 0.8338, 0.5017, 0.6227], ["N", 0.0007, 0.8344, 0.6225], ["N", 0.0005, 0.3323, 0.6222], ["Ga", 0.1668, 0.667, 0.5793], ["Ga", 0.333, 0.0001, 0.579], ["Ga", 0.1665, 0.1674, 0.5786], ["Ga", 0.3336, 0.4993, 0.5797], ["Ga", 0.5, 0.8336, 0.5785], ["Ga", 0.4992, 0.3337, 0.579], ["Ga", 0.6663, 0.6666, 0.5792], ["Ga", 0.8329, 0.0001, 0.5783], ["Ga", 0.6666, 0.1659, 0.5783], ["Ga", 0.8341, 0.5006, 0.5784], ["Ga", 0.0004, 0.8335, 0.5784], ["Ga", 0.0004, 0.333, 0.5785], ["N", 0.0, 0.5, 0.5641], ["N", 0.1667, 0.8333, 0.5641], ["N", 0.0, 0.0, 0.5641], ["N", 0.1667, 0.3333, 0.5641], ["N", 0.3333, 0.6667, 0.5641], ["N", 0.3333, 0.1667, 0.5641], ["N", 0.5, 0.5, 0.5641], ["N", 0.6667, 0.8333, 0.5641], ["N", 0.5, 0.0, 0.5641], ["N", 0.6667, 0.3333, 0.5641], ["N", 0.8333, 0.6667, 0.5641], ["N", 0.8333, 0.1667, 0.5641], ["Ga", 0.0, 0.5, 0.5196], ["Ga", 0.1667, 0.8333, 0.5196], ["Ga", 0.0, 0.0, 0.5196], ["Ga", 0.1667, 0.3333, 0.5196], ["Ga", 0.3333, 0.6667, 0.5196], ["Ga", 0.3333, 0.1667, 0.5196], ["Ga", 0.5, 0.5, 0.5196], ["Ga", 0.6667, 0.8333, 0.5196], ["Ga", 0.5, 0.0, 0.5196], ["Ga", 0.6667, 0.3333, 0.5196], ["Ga", 0.8333, 0.6667, 0.5196], ["Ga", 0.8333, 0.1667, 0.5196], ["N", 0.1667, 0.6667, 0.5051], ["N", 0.3333, 1.0, 0.5051], ["N", 0.1667, 0.1667, 0.5051], ["N", 0.3333, 0.5, 0.5051], ["N", 0.5, 0.8333, 0.5051], ["N", 0.5, 0.3333, 0.5051], ["N", 0.6667, 0.6667, 0.5051], ["N", 0.8333, 1.0, 0.5051], ["N", 0.6667, 0.1667, 0.5051], ["N", 0.8333, 0.5, 0.5051], ["N", 0.0, 0.8333, 0.5051], ["N", 1.0, 0.3333, 0.5051], ["Ga", 0.1667, 0.6667, 0.4606], ["Ga", 0.3333, 1.0, 0.4606], ["Ga", 0.1667, 0.1667, 0.4606], ["Ga", 0.3333, 0.5, 0.4606], ["Ga", 0.5, 0.8333, 0.4606], ["Ga", 0.5, 0.3333, 0.4606], ["Ga", 0.6667, 0.6667, 0.4606], ["Ga", 0.8333, 1.0, 0.4606], ["Ga", 0.6667, 0.1667, 0.4606], ["Ga", 0.8333, 0.5, 0.4606], ["Ga", 0.0, 0.8333, 0.4606], ["Ga", 1.0, 0.3333, 0.4606], ["N", 0.0, 0.5, 0.446], ["N", 0.1667, 0.8333, 0.446], ["N", 0.0, 0.0, 0.446], ["N", 0.1667, 0.3333, 0.446], ["N", 0.3333, 0.6667, 0.446], ["N", 0.3333, 0.1667, 0.446], ["N", 0.5, 0.5, 0.446], ["N", 0.6667, 0.8333, 0.446], ["N", 0.5, 0.0, 0.446], ["N", 0.6667, 0.3333, 0.446], ["N", 0.8333, 0.6667, 0.446], ["N", 0.8333, 0.1667, 0.446], ["Ga", 0.0, 0.5, 0.4016], ["Ga", 0.1667, 0.8333, 0.4016], ["Ga", 0.0, 0.0, 0.4016], ["Ga", 0.1667, 0.3333, 0.4016], ["Ga", 0.3333, 0.6667, 0.4016], ["Ga", 0.3333, 0.1667, 0.4016], ["Ga", 0.5, 0.5, 0.4016], ["Ga", 0.6667, 0.8333, 0.4016], ["Ga", 0.5, 0.0, 0.4016], ["Ga", 0.6667, 0.3333, 0.4016], ["Ga", 0.8333, 0.6667, 0.4016], ["Ga", 0.8333, 0.1667, 0.4016], ["N", 0.1667, 0.6667, 0.387], ["N", 0.3333, 1.0, 0.387], ["N", 0.1667, 0.1667, 0.387], ["N", 0.3333, 0.5, 0.387], ["N", 0.5, 0.8333, 0.387], ["N", 0.5, 0.3333, 0.387], ["N", 0.6667, 0.6667, 0.387], ["N", 0.8333, 1.0, 0.387], ["N", 0.6667, 0.1667, 0.387], ["N", 0.8333, 0.5, 0.387], ["N", 0.0, 0.8333, 0.387], ["N", 1.0, 0.3333, 0.387], ["H", 0.3333, 1.0, 0.3638], ["H", 0.1667, 0.1667, 0.3638], ["H", 0.3333, 0.5, 0.3638], ["H", 0.5, 0.8333, 0.3638], ["H", 0.6667, 0.6667, 0.3638], ["H", 0.6667, 0.1667, 0.3638], ["H", 0.8333, 0.5, 0.3638], ["H", 0.0, 0.8333, 0.3638], ["H", 1.0, 0.3333, 0.3638], ["Ga", 0.9994, 0.4988, 0.9999], ["Ga", 0.1689, 0.8295, 0.999], ["Ga", 0.0039, 0.0028, 0.0001], ["Ga", 0.1647, 0.3347, 0.0017], ["Ga", 0.3328, 0.6629, 0.9988], ["Ga", 0.3336, 0.1648, 0.9992], ["Ga", 0.4968, 0.497, 0.0003], ["Ga", 0.6688, 0.834, 0.0004], ["Ga", 0.5019, 0.0006, 0.999], ["Ga", 0.6651, 0.3324, 0.9991], ["Ga", 0.8358, 0.6694, 0.0031], ["Ga", 0.8354, 0.1689, 0.9998], ["N", 0.1667, 0.6627, 0.0145], ["N", 0.3343, 0.9981, 0.0139], ["N", 0.1698, 0.1692, 0.0142], ["N", 0.3322, 0.4996, 0.0154], ["N", 0.4993, 0.832, 0.0134], ["N", 0.4993, 0.3312, 0.0143], ["N", 0.6646, 0.6653, 0.0147], ["N", 0.8365, 0.0026, 0.0147], ["N", 0.6683, 0.168, 0.0142], ["N", 0.8326, 0.4985, 0.0145], ["N", 0.0062, 0.8368, 0.0149], ["N", 0.9978, 0.3336, 0.0155], ["Ga", 0.1668, 0.6661, 0.0586], ["Ga", 0.3335, 0.9996, 0.0583], ["Ga", 0.1675, 0.167, 0.0588], ["Ga", 0.3332, 0.5005, 0.0592], ["Ga", 0.4995, 0.8331, 0.0583], ["Ga", 0.4999, 0.3329, 0.0586], ["Ga", 0.6657, 0.6664, 0.0591], ["Ga", 0.8341, 0.0009, 0.0588], ["Ga", 0.667, 0.167, 0.0585], ["Ga", 0.8331, 0.4989, 0.0589], ["Ga", 0.002, 0.8346, 0.059], ["Ga", 0.9993, 0.3334, 0.0593], ["N", 0.0, 0.5, 0.0736], ["N", 0.1667, 0.8333, 0.0736], ["N", 0.0, 0.0, 0.0736], ["N", 0.1667, 0.3333, 0.0736], ["N", 0.3333, 0.6667, 0.0736], ["N", 0.3333, 0.1667, 0.0736], ["N", 0.5, 0.5, 0.0736], ["N", 0.6667, 0.8333, 0.0736], ["N", 0.5, 0.0, 0.0736], ["N", 0.6667, 0.3333, 0.0736], ["N", 0.8333, 0.6667, 0.0736], ["N", 0.8333, 0.1667, 0.0736], ["Ga", 0.0, 0.5, 0.118], ["Ga", 0.1667, 0.8333, 0.118], ["Ga", 0.0, 0.0, 0.118], ["Ga", 0.1667, 0.3333, 0.118], ["Ga", 0.3333, 0.6667, 0.118], ["Ga", 0.3333, 0.1667, 0.118], ["Ga", 0.5, 0.5, 0.118], ["Ga", 0.6667, 0.8333, 0.118], ["Ga", 0.5, 0.0, 0.118], ["Ga", 0.6667, 0.3333, 0.118], ["Ga", 0.8333, 0.6667, 0.118], ["Ga", 0.8333, 0.1667, 0.118], ["N", 0.1667, 0.6667, 0.1326], ["N", 0.3333, 1.0, 0.1326], ["N", 0.1667, 0.1667, 0.1326], ["N", 0.3333, 0.5, 0.1326], ["N", 0.5, 0.8333, 0.1326], ["N", 0.5, 0.3333, 0.1326], ["N", 0.6667, 0.6667, 0.1326], ["N", 0.8333, 1.0, 0.1326], ["N", 0.6667, 0.1667, 0.1326], ["N", 0.8333, 0.5, 0.1326], ["N", 0.0, 0.8333, 0.1326], ["N", 1.0, 0.3333, 0.1326], ["Ga", 0.1667, 0.6667, 0.1771], ["Ga", 0.3333, 1.0, 0.1771], ["Ga", 0.1667, 0.1667, 0.1771], ["Ga", 0.3333, 0.5, 0.1771], ["Ga", 0.5, 0.8333, 0.1771], ["Ga", 0.5, 0.3333, 0.1771], ["Ga", 0.6667, 0.6667, 0.1771], ["Ga", 0.8333, 1.0, 0.1771], ["Ga", 0.6667, 0.1667, 0.1771], ["Ga", 0.8333, 0.5, 0.1771], ["Ga", 0.0, 0.8333, 0.1771], ["Ga", 1.0, 0.3333, 0.1771], ["N", 0.0, 0.5, 0.1916], ["N", 0.1667, 0.8333, 0.1916], ["N", 0.0, 0.0, 0.1916], ["N", 0.1667, 0.3333, 0.1916], ["N", 0.3333, 0.6667, 0.1916], ["N", 0.3333, 0.1667, 0.1916], ["N", 0.5, 0.5, 0.1916], ["N", 0.6667, 0.8333, 0.1916], ["N", 0.5, 0.0, 0.1916], ["N", 0.6667, 0.3333, 0.1916], ["N", 0.8333, 0.6667, 0.1916], ["N", 0.8333, 0.1667, 0.1916], ["Ga", 0.0, 0.5, 0.2361], ["Ga", 0.1667, 0.8333, 0.2361], ["Ga", 0.0, 0.0, 0.2361], ["Ga", 0.1667, 0.3333, 0.2361], ["Ga", 0.3333, 0.6667, 0.2361], ["Ga", 0.3333, 0.1667, 0.2361], ["Ga", 0.5, 0.5, 0.2361], ["Ga", 0.6667, 0.8333, 0.2361], ["Ga", 0.5, 0.0, 0.2361], ["Ga", 0.6667, 0.3333, 0.2361], ["Ga", 0.8333, 0.6667, 0.2361], ["Ga", 0.8333, 0.1667, 0.2361], ["N", 0.1667, 0.6667, 0.2506], ["N", 0.3333, 1.0, 0.2506], ["N", 0.1667, 0.1667, 0.2506], ["N", 0.3333, 0.5, 0.2506], ["N", 0.5, 0.8333, 0.2506], ["N", 0.5, 0.3333, 0.2506], ["N", 0.6667, 0.6667, 0.2506], ["N", 0.8333, 1.0, 0.2506], ["N", 0.6667, 0.1667, 0.2506], ["N", 0.8333, 0.5, 0.2506], ["N", 0.0, 0.8333, 0.2506], ["N", 1.0, 0.3333, 0.2506], ["H", 0.3333, 1.0, 0.2738], ["H", 0.1667, 0.1667, 0.2738], ["H", 0.3333, 0.5, 0.2738], ["H", 0.5, 0.8333, 0.2738], ["H", 0.6667, 0.6667, 0.2738], ["H", 0.6667, 0.1667, 0.2738], ["H", 0.8333, 0.5, 0.2738], ["H", 0.0, 0.8333, 0.2738], ["H", 1.0, 0.3333, 0.2738], ["Ti", 0.937, 0.8476, 0.7688], ["O", 0.2769, 0.8033, 0.8454], ["O", 0.2493, 0.2995, 0.9145], ["O", 0.6678, 0.86, 0.6791], ["Sc", 0.8449, 0.0878, 0.7636], ["Sc", 0.4544, 0.8196, 0.7715], ["O", 0.6908, 0.671, 0.8461], ["O", 0.3323, 0.1445, 0.9572], ["Ti", 0.9434, 0.5482, 0.8735], ["O", 0.1428, 0.3118, 0.6814], ["O", 0.0566, 0.6677, 0.9047], ["O", 0.2824, 0.4713, 0.8401], ["O", 0.4922, 0.998, 0.6794], ["O", 0.3695, 0.6873, 0.6787], ["Sc", 0.4973, 0.1651, 0.9334], ["O", 0.5023, 0.1241, 0.8487], ["O", 0.3025, 0.163, 0.6789], ["O", 0.4713, 0.3723, 0.844], ["O", 0.5888, 0.2547, 0.7861], ["Sc", 0.8178, 0.5155, 0.9372], ["O", 0.8234, 0.2411, 0.7861], ["O", 0.2188, 0.0014, 0.8386], ["O", 0.9796, 0.1641, 0.7247], ["O", 0.2633, 0.0258, 0.7766], ["O", 0.6239, 0.0937, 0.8999], ["O", 0.4525, 0.6903, 0.8058], ["O", 0.9987, 0.74, 0.7375], ["Sc", 0.8351, 0.6342, 0.8186], ["O", 0.6742, 0.3347, 0.6774], ["Sc", 0.249, 0.6245, 0.8237], ["Ti", 0.339, 0.4816, 0.9329], ["O", 0.3212, 0.6379, 0.9565], ["O", 0.2657, 0.2478, 0.8006], ["O", 0.6985, 0.8586, 0.9591], ["Ti", 0.9575, 0.3402, 0.8207], ["O", 0.3208, 0.3072, 0.7315], ["O", 0.8434, 0.4057, 0.9019], ["Sc", 0.1619, 0.8559, 0.8801], ["O", 0.3171, 0.0592, 0.898], ["O", 0.6577, 0.3404, 0.9565], ["O", 0.2068, 0.1934, 0.8626], ["O", 0.3311, 0.8202, 0.9045], ["O", 0.7857, 0.2208, 0.8441], ["Ti", 0.4922, 0.8101, 0.7042], ["Sc", 0.8509, 0.8364, 0.9377], ["Sc", 0.4885, 0.5114, 0.736], ["O", 0.239, 0.7352, 0.7843], ["O", 0.9901, 0.4616, 0.6777], ["Sc", 0.3993, 0.2211, 0.766], ["O", 0.6656, 0.4704, 0.7351], ["O", 0.7743, 0.7411, 0.788], ["O", 0.1373, 0.3424, 0.9603], ["O", 0.8474, 0.6797, 0.9618], ["O", 0.9794, 0.9912, 0.6775], ["O", 0.4485, 0.5555, 0.8995], ["Sc", 0.163, 0.3489, 0.8772], ["O", 0.9749, 0.0222, 0.782], ["Ti", 0.7413, 0.3571, 0.7634], ["Ti", 0.8321, 0.9991, 0.7015], ["Sc", 0.0652, 0.6021, 0.7627], ["O", 0.8257, 0.1592, 0.6788], ["Ti", 0.0064, 0.3423, 0.9352], ["O", 0.4838, 0.4568, 0.7783], ["O", 0.9689, 0.2298, 0.8989], ["O", 0.4406, 0.9624, 0.7979], ["O", 0.6233, 0.9403, 0.8474], ["O", 0.4914, 0.1593, 0.7287], ["O", 0.0202, 0.2306, 0.8345], ["O", 0.8485, 0.6675, 0.6801], ["O", 0.1522, 0.849, 0.6803], ["Sc", 0.6585, 0.8084, 0.819], ["Sc", 0.6534, 0.1596, 0.7045], ["O", 0.4996, 0.6996, 0.7354], ["Ti", 0.3833, 0.4182, 0.8149], ["Sc", 0.6288, 0.1028, 0.8114], ["Sc", 0.5855, 0.516, 0.8803], ["O", 0.5345, 0.0266, 0.9575], ["O", 0.9722, 0.7242, 0.8549], ["Sc", 0.4676, 0.9395, 0.8706], ["O", 0.6703, 0.9539, 0.787], ["O", 0.1651, 0.489, 0.9121], ["Sc", 0.6924, 0.0136, 0.9351], ["O", 0.0448, 0.4868, 0.852], ["O", 0.783, 0.9284, 0.9018], ["Ti", 0.2122, 0.692, 0.9314], ["O", 0.1868, 0.799, 0.9584], ["O", 0.1498, 0.0135, 0.7226], ["O", 0.03, 0.7942, 0.7967], ["O", 0.7758, 0.4688, 0.8496], ["Ti", 0.2504, 0.9045, 0.805], ["O", 0.4587, 0.4791, 0.9598], ["O", 0.8464, 0.1824, 0.9568], ["Ti", 0.7, 0.4959, 0.6952], ["Sc", 0.8298, 0.0767, 0.8676], ["Ti", 0.1854, 0.1875, 0.7054], ["Sc", 0.0935, 0.088, 0.8237], ["Ti", 0.3685, 0.182, 0.864], ["O", 0.862, 0.5124, 0.7832], ["Sc", 0.1734, 0.098, 0.9266], ["O", 0.0858, 0.4756, 0.7955], ["O", 0.696, 0.0106, 0.7268], ["O", 0.0139, 0.0026, 0.9581], ["Ti", 0.0051, 0.8415, 0.7047], ["O", 0.5478, 0.5069, 0.6833], ["O", 0.815, 0.3148, 0.7291], ["Sc", 0.6799, 0.2758, 0.8734], ["O", 0.7665, 0.6365, 0.905], ["O", 0.3893, 0.862, 0.7295], ["O", 0.0992, 0.4846, 0.7331], ["O", 0.9816, 0.4853, 0.9569], ["Sc", 0.3315, 0.9943, 0.7091], ["O", 0.8874, 0.9564, 0.8427], ["O", 0.5311, 0.3066, 0.8945], ["Sc", 0.8564, 0.8122, 0.8747], ["O", 0.0299, 0.9139, 0.9023], ["O", 0.8651, 0.8784, 0.728], ["Ti", 0.002, 0.3538, 0.7064]]}, "definitions": "The barrier for holes is the channel's valence edge less the insulator's, and that for electrons is the insulator's conduction edge less the channel's. By our own rule, the glass's valence edge passes over one filled level for every 20 anions, which in oxides usually puts it 0.2 to 0.7 eV under the highest, and with nitrogen can put it further. Its conduction edge passes over up to as many empty levels that are spread over fewer than ten atoms.", "run_times": ["r²SCAN and HSE06 on the channel's crystal (4 atoms): 11 s on 16 vCPUs (Intel Xeon).", "melt, quench and vibrations of the glass with PET-MAD, 6 runs (108 atoms): 1,281 to 2,616 s each on 4 vCPUs (AMD EPYC, Intel Xeon).", "r²SCAN relaxation of the glass in the DFT code, 6 runs (108 atoms): 129 to 663 s each on 16 vCPUs (AMD EPYC, Intel Xeon).", "levels of the glass in the DFT code, once with HSE06 and twice with dielectric-dependent PBE0, 6 runs (108 atoms): 391 to 522 s each on 16 vCPUs (AMD EPYC, Intel Xeon).", "melt and quench of the insulator on the channel with PET-MAD, 10 runs (285 atoms): 726 to 2,627 s each on 16 vCPUs (AMD EPYC, Intel Xeon).", "r²SCAN relaxation of the stack in the DFT code, 10 runs (375 atoms): 384 to 716 s each on 16 vCPUs (AMD EPYC, Intel Xeon)."]}